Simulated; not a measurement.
{"formula": "Ca2Ir2ZnAl3", "space_group": "Cm", "property": "plasma frequency and Fermi velocity", "method": {"name": "r²SCAN", "program": "The DFT code and BoltzTraP2 26.3.1", "known_error": "In our tests on 28 metals, its plasma frequencies missed the measured ones by 13% in the median and were mostly too high, most of all in the magnets Fe and FeSn, at 1.7 and 2.6 times the measured."}, "notes": ["BoltzTraP2 interpolated the bands from 1009 irreducible k-points. The sums over the Fermi surface are at 300 K, without spin–orbit coupling. The plasma frequency is Drude's, unscreened. All electrons are taken to have one mean free path λ, which isn't calculated. Correlations that make electrons heavier are left out."], "structure": {"cell": {"a": 10.654, "b": 4.138, "c": 7.226, "beta": 90.29}, "sites": [["Ca", "2a", 0, 0, 0], ["Ca", "2a", 0.111, 0, 0.4975], ["Ir", "2a", 0.2718, 0, -0.0005], ["Ir", "2a", 0.8341, 0, 0.5094], ["Zn", "2a", 0.3905, 0, 0.3099], ["Al", "2a", 0.3825, 0, 0.69], ["Al", "2a", 0.724, 0, 0.8124], ["Al", "2a", 0.7344, 0, 0.1932]], "relaxed_in": "r²SCAN", "starting_structure": "a calculated one from the Open Quantum Materials Database"}, "values": {"plasma_frequency_eV": 4.27, "rms_fermi_velocity_1e5_m_per_s": 5.46, "resistivity_times_mean_free_path_1e-16_ohm_m2": 16.1, "lowest_plasma_frequency_eV": 1.74, "highest_plasma_frequency_eV": 5.25, "resistivity_times_mean_free_path_along_best_axis_1e-16_ohm_m2": 10.5, "resistivity_times_mean_free_path_along_worst_axis_1e-16_ohm_m2": 74.6}, "ground_state": {"method": "r²SCAN", "program": "dft", "energy_above_hull_meV_per_atom": 57, "magnetic_order": "none"}, "notes_on_the_results": {"notes": ["The plasma frequency is 5.25 eV along b, 4.92 along c and 1.74 along a, with a root mean square of 4.27. On their own k-mesh, these sums have 0.47 states per eV and atom at the Fermi level.", "The resistivity times λ is 10.5 × 10⁻¹⁶ Ω m² along b, 12.9 along c and 74.6 along a, with a harmonic mean of 16.1."]}, "run_times": {"this_property": ["r²SCAN single point with band energies, 5 runs (8 atoms, 288 k-points): from 9 s (bands at 148 k-points) to 24 s (bands at 1,009 k-points) on 16 vCPUs (AMD EPYC), summing to 78 s.", "BoltzTraP2, band interpolation and Boltzmann transport, 3 runs (8 atoms, 6 bands): from 6 s (148 irreducible k-points) to 11 s (1,009 irreducible k-points) on 4 vCPUs (Intel Xeon), summing to 24 s.", "Together these used 22 vCPU-minutes."]}}